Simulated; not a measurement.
{"title": "Co-reactant's ligand exchange, on α-cristobalite SiO₂(101) with 4.9 single silanols per nm²: first Mn(EtCp)₂ binds at O–H and loses EtCp as EtCpH; and in this step N₂H₄ replaces the grafted group's EtCp with NHNH₂, releasing EtCpH", "sort": "co-reactant's ligand exchange", "process": "Steps of this sort occur in a co-reactant's half-cycle of atomic layer deposition. These molecules and this surface are one of many combinations that were calculated for comparison, and need not be a working process.", "equation": "O–Mn(EtCp)* + N₂H₄ → O–Mn(NHNH₂)* + EtCpH", "notation": "A star marks what is bound to the surface. The atoms before a grafted atom count the surface's hydrogens that its ligands have taken, and it may be bonded to more. EtCp is ethylcyclopentadienyl.", "surface": "α-cristobalite SiO₂(101) with 4.9 single silanols per nm², carrying the product of O–H* + Mn(EtCp)₂ → O–Mn(EtCp)* + EtCpH. Its Mn atom is bonded to one O and one OH of the face's own", "molecules": ["Mn(EtCp)₂, bis(ethylcyclopentadienyl)manganese", "N₂H₄, hydrazine", "EtCpH, 1-ethylcyclopentadiene"], "series": [{"series": "on α-cristobalite SiO₂(101) with 4.9 single silanols per nm²: first MnL₂ binds at O–H and loses L as HL; and in this step N₂H₄ replaces the grafted group's L with NHNH₂, releasing HL", "what_changes": "the ligand L", "here": "EtCp"}, {"series": "on α-cristobalite SiO₂(101) with 4.9 single silanols per nm²: first Mn(EtCp)₂ binds at O–H and loses EtCp as EtCpH; and in this step HY replaces the grafted group's EtCp with Y, releasing EtCpH", "what_changes": "the molecule HY", "here": "N₂H₄"}], "method": {"slab": "The slab was cut from the bulk crystal, with two sheets of tetrahedra. Its lowest layers are held at the bulk's places, and their cut bonds are capped with H. Its top was annealed with the learned potential PET-MAD-S 1.6, and r²SCAN+rVV10 then chose among several forms. The cell has r²SCAN+rVV10's own lattice constants. For this record DFT relaxed all but the 40 held atoms of the slab's 128 (MnSi₃₂C₇H₂₄O₆₄), in a periodic cell of 12.86 by 12.86 Å at 99° (1.63 nm²) that is 25 Å high.", "dft": "Plane-wave PAW DFT in our DFT code, with a cutoff of 540 eV (around which the plane waves fade out), the Γ point alone, Gaussian smearing of 0.01 eV and a dipole correction. Each gas is one molecule in a box, at the same cutoff. Structures were converged on r²SCAN+rVV10's own forces, to 0.03 eV/Å unless a doubt says otherwise, by our optimiser, in which a learned potential only chooses the next point. Each energy is then a single point with a search for lower electronic states, magnetic ones included. The values in HSE06-D3(BJ), rev-vdW-DF2, RPBE and ωB97M-V are such single points on r²SCAN+rVV10's structures, and not those methods' own minima or saddles. RPBE has no dispersion term, so can put a state that dispersion binds, as it does a large adsorbed molecule, far too high.", "search": "Paths were searched with the potential PET-MAD (PET-MAD-S 1.6, learned from r²SCAN without spin), with D3(BJ) added. From 5 choices of reacting atoms it relaxed 224 poses with the bonds half made, tried to climb from 34 of them to saddles, and drove the bonds from 20 other starts, and found 18 paths, repeats included. The choices were of these sorts: at the grafted Mn, with the molecule's hydrogen going straight to the EtCp; at the grafted Mn, with the molecule's proton passed on by an OH bonded to one Mn and one Si; at the grafted Mn, with the molecule's proton passed on by an OH bonded to one Si. A second learned potential made 156 further searches for saddles and relaxed 200 poses of the adsorbed gas. The path that is given began as the second potential's proposal. 6 of the lowest paths were then tried in DFT. The record gives one that runs downhill from the gas if there is one, and otherwise the lowest, preferring those without side reactions. Each saddle has a negative curvature in DFT, and was followed down on both sides. A lower path, or another reaction altogether, may exist. Any barrier between the gas and the path's start wasn't searched for in DFT.", "zero_point_terms": "They are harmonic, from the vibrations of 20 atoms at and around the reacting bonds, with all the others held. Each is for r²SCAN+rVV10's own states, and needn't suit a method whose value is between others. None is given for a value whose free molecule isn't wholly among those atoms."}, "known_errors": ["This sort of step missed our check against measurements. Against 4 measured apparent activation energies, of silanes with silica's OH and of water with Al–CH₃, with zero-point terms added, r²SCAN+rVV10 was off by 0.27 eV on average (31% of their mean size), and too low in 2. On the same structures the error was 0.26 eV (30%) in HSE06-D3(BJ), 0.28 eV (33%) in rev-vdW-DF2, 0.48 eV (56%) in RPBE. Of 5 differences over 0.3 eV between those cases, r²SCAN+rVV10 had the right sign in 3, and was off by 0.45 eV (55%) on average. One reference was measured in supercritical CO₂, and one is our slope through two measured rates. No barrier of a metal precursor, or on a nitride, was checked. As a rough test of energies, one molecule's ligand exchanges in r²SCAN+rVV10 released this share of a whole cycle's measured heat, which includes the film's condensation: 72% for Al₂O₃.", "In 97 random steps of this kind, searched with one potential, a second search with twice the tries found a path more than 0.1 eV lower, or one with no barrier, in 16, where barriers averaged 0.9 eV. Three slower ones hadn't ended, and neither search can find a mechanism that wasn't among its routes.", "On our structures, mostly of non-metals, VASP's single points repeated 133 of r²SCAN+rVV10's barriers to 0.008 eV on average (1% of their mean size), and 159 reaction energies to 0.012 eV (1%). A finer k-mesh moved such values by under 0.01 eV on average (under 1%), and by 0.17 eV at most.", "Energies are electronic ones, extrapolated to no smearing, with no zero-point, thermal or entropy terms and no spin–orbit coupling. They hold for this slab and coverage, and the slab's size wasn't varied for this case."], "reacting_bonds": {"site_and_mechanism": "at the grafted Mn, with the molecule's hydrogen going straight to the EtCp", "bonds_to_form": ["H131–C117", "Mn112–N129"], "bonds_to_break": ["N129–H131"], "bonds_free_to_break_or_stay": ["Mn112–C113", "Mn112–C114", "Mn112–C117", "Mn112–C118", "Mn112–C119"]}, "outcome": "One saddle was found on the path. The path's largest rise is from the path's start to the products apart.", "values": [{"quantity": "barrier", "definition": "The energy of the saddle less that of the path's start.", "eV": {"r²SCAN+rVV10": 1.01, "HSE06-D3(BJ)": 1.1, "rev-vdW-DF2": 0.91, "RPBE": 0.94, "ωB97M-V": 1.29}, "agreement": "The slab's 4 methods with dispersion span 0.38 eV, or 38% of r²SCAN+rVV10's value.", "zero_point_term_to_add_eV": {"r²SCAN+rVV10": -0.16}}, {"quantity": "saddle's energy from the gas", "definition": "The energy of the saddle less that of the reactants apart. It's negative where the saddle lies below the gas's level.", "eV": {"r²SCAN+rVV10": 0.02, "HSE06-D3(BJ)": 0.2, "rev-vdW-DF2": 0.08, "RPBE": 0.57, "ωB97M-V": 0.37}, "agreement": "The slab's 4 methods with dispersion agree on the sign, and span 0.35 eV.", "zero_point_term_to_add_eV": {"r²SCAN+rVV10": -0.07}}, {"quantity": "reverse barrier", "definition": "The energy of the saddle less that of the path's end.", "eV": {"r²SCAN+rVV10": 0.22, "HSE06-D3(BJ)": 0.23, "rev-vdW-DF2": 0.27, "RPBE": 0.31, "ωB97M-V": 0.4}, "agreement": "The slab's 4 methods with dispersion span 0.18 eV, or 82% of r²SCAN+rVV10's value.", "zero_point_term_to_add_eV": {"r²SCAN+rVV10": -0.1}}, {"quantity": "largest rise", "definition": "Each method's own largest rise from one state to a later one, between the reactants and the products, among the states that it calculated. In r²SCAN+rVV10 it's from the path's start to the products apart.", "eV": {"r²SCAN+rVV10": 1.77, "HSE06-D3(BJ)": 1.77, "rev-vdW-DF2": 1.46, "RPBE": 0.94, "ωB97M-V": 1.88}, "agreement": "The slab's 4 methods with dispersion span 0.42 eV, or 24% of r²SCAN+rVV10's value."}, {"quantity": "adsorption energy", "definition": "The energy of the path's start less that of the reactants apart. It's negative where the gas binds, before it reacts. Only places near the reacting sites were searched.", "eV": {"r²SCAN+rVV10": -0.99, "HSE06-D3(BJ)": -0.9, "rev-vdW-DF2": -0.84, "RPBE": -0.38, "ωB97M-V": -0.92}, "agreement": "The slab's 4 methods with dispersion agree on the sign, and span 0.15 eV, or 15% of r²SCAN+rVV10's value. RPBE, without dispersion, has the same sign as r²SCAN+rVV10.", "zero_point_term_to_add_eV": {"r²SCAN+rVV10": 0.09}}, {"quantity": "reaction energy", "definition": "The energy of the products apart less that of the reactants apart. It's negative where the step releases energy. The surface after was relaxed from this path's end, and may not be in its lowest form.", "eV": {"r²SCAN+rVV10": 0.78, "HSE06-D3(BJ)": 0.87, "rev-vdW-DF2": 0.63, "RPBE": 0.27, "ωB97M-V": 0.96}, "agreement": "The slab's 4 methods with dispersion agree on the sign, and span 0.33 eV, or 42% of r²SCAN+rVV10's value. RPBE, without dispersion, has the same sign as r²SCAN+rVV10."}, {"quantity": "reaction energy before anything leaves", "definition": "The energy of the path's end less that of the reactants apart.", "eV": {"r²SCAN+rVV10": -0.2, "HSE06-D3(BJ)": -0.04, "rev-vdW-DF2": -0.2, "RPBE": 0.25, "ωB97M-V": -0.02}, "agreement": "The slab's 4 methods with dispersion agree on the sign, and span 0.18 eV, or 90% of r²SCAN+rVV10's value. RPBE, without dispersion, has the opposite sign to r²SCAN+rVV10.", "zero_point_term_to_add_eV": {"r²SCAN+rVV10": 0.03}}, {"quantity": "desorption energy of what leaves", "definition": "The energy of the products apart less that of the path's end. It includes the surface's relaxation afterwards, and no barrier to it was searched for.", "eV": {"r²SCAN+rVV10": 0.97, "HSE06-D3(BJ)": 0.9, "rev-vdW-DF2": 0.82, "RPBE": 0.02, "ωB97M-V": 0.98}, "agreement": "The slab's 4 methods with dispersion agree on the sign, and span 0.16 eV, or 16% of r²SCAN+rVV10's value."}], "rate_constants": {"about": "log₁₀ of rates in s⁻¹ over one saddle at one site, by harmonic transition-state theory. Each takes its method's energies, and r²SCAN+rVV10's quantum vibrations of the atoms that the zero-point terms cover, with those under 50 cm⁻¹ raised to that. The spread is that of the methods with dispersion. It isn't the whole error, since tunnelling, other paths, anharmonic motion and the other atoms' entropy are left out. None is given where a barrier is too low for the theory, or from a molecule that the method binds by under 3kT. They haven't been checked against measurements, and aren't rates of growth or etching.", "tables": [{"of": "From the gas over the saddle. It's for a free site and an ideal gas at 1 Torr, and holds while adsorbed molecules mostly desorb again. None is given where they would mostly fill the site. The products lie above this saddle, so the whole step can be far slower.", "rates": [{"celsius": 100, "log10_per_second": {"r²SCAN+rVV10": null, "HSE06-D3(BJ)": -1.3, "rev-vdW-DF2": 0.4, "RPBE": -6.3, "ωB97M-V": -3.6}}, {"celsius": 200, "log10_per_second": {"r²SCAN+rVV10": 1.0, "HSE06-D3(BJ)": -0.9, "rev-vdW-DF2": 0.4, "RPBE": -4.8, "ωB97M-V": -2.8}, "spread_in_decades": 3.8}, {"celsius": 300, "log10_per_second": {"r²SCAN+rVV10": 0.9, "HSE06-D3(BJ)": -0.6, "rev-vdW-DF2": 0.4, "RPBE": -3.9, "ωB97M-V": -2.2}, "spread_in_decades": 3.1}, {"celsius": 400, "log10_per_second": {"r²SCAN+rVV10": 0.9, "HSE06-D3(BJ)": -0.4, "rev-vdW-DF2": 0.5, "RPBE": -3.2, "ωB97M-V": -1.7}, "spread_in_decades": 2.6}]}, {"of": "From the path's start over the saddle. The molecule can desorb instead, so this doesn't rank gases by how readily they react. The products lie above this saddle, so the whole step can be far slower.", "rates": [{"celsius": 100, "log10_per_second": {"r²SCAN+rVV10": 0.6, "HSE06-D3(BJ)": -0.6, "rev-vdW-DF2": 2.0, "RPBE": 1.6, "ωB97M-V": -3.1}, "spread_in_decades": 5.1}, {"celsius": 200, "log10_per_second": {"r²SCAN+rVV10": 3.1, "HSE06-D3(BJ)": 2.1, "rev-vdW-DF2": 4.1, "RPBE": 3.8, "ωB97M-V": 0.1}, "spread_in_decades": 4.0}, {"celsius": 300, "log10_per_second": {"r²SCAN+rVV10": 4.7, "HSE06-D3(BJ)": 3.9, "rev-vdW-DF2": 5.5, "RPBE": 5.3, "ωB97M-V": 2.2}, "spread_in_decades": 3.3}, {"celsius": 400, "log10_per_second": {"r²SCAN+rVV10": 5.8, "HSE06-D3(BJ)": 5.1, "rev-vdW-DF2": 6.5, "RPBE": 6.3, "ωB97M-V": 3.7}, "spread_in_decades": 2.8}]}, {"of": "Backwards from the path's end over the saddle. The molecule can desorb instead, so this doesn't rank gases by how readily they react.", "rates": [{"celsius": 100, "log10_per_second": {"r²SCAN+rVV10": 10.7, "HSE06-D3(BJ)": 10.5, "rev-vdW-DF2": 9.9, "RPBE": null, "ωB97M-V": 8.2}, "spread_in_decades": 2.5}, {"celsius": 200, "log10_per_second": {"r²SCAN+rVV10": 11.0, "HSE06-D3(BJ)": 10.9, "rev-vdW-DF2": 10.4, "RPBE": null, "ωB97M-V": 9.1}, "spread_in_decades": 1.9}, {"celsius": 300, "log10_per_second": {"r²SCAN+rVV10": 11.3, "HSE06-D3(BJ)": 11.1, "rev-vdW-DF2": 10.8, "RPBE": null, "ωB97M-V": 9.7}, "spread_in_decades": 1.6}, {"celsius": 400, "log10_per_second": {"r²SCAN+rVV10": 11.4, "HSE06-D3(BJ)": 11.3, "rev-vdW-DF2": 11.0, "RPBE": null, "ωB97M-V": 10.1}, "spread_in_decades": 1.3}]}]}, "notes": ["A separate search over sites and conformers found no product of this equation alone that lies more than 0.05 eV below this path's."], "states": {"about": "All of these are r²SCAN+rVV10's, unless a key names another method. An atom's number is its place in the cell, and a bonded neighbour is any atom within about 1.3 times the sum of the covalent radii, which at a saddle can be a mere contact. Energies count from the surface before the step, with any arriving gas far away. An imaginary wavenumber is from DFT's curvature along a direction that the optimiser's model gave, so its size is a lower limit. Stiff vibrations are the harmonic ones above 1300 cm⁻¹, of the atoms around the reacting bonds alone. Atoms' moments are Hirshfeld's. A slab's gap and edges are those of the whole thin slab at its k-points, surface states and underside included, so they aren't the material's own. Where a molecule has no bound empty level, its LUMO is a state of its box. The dipole is the whole cell's, and is positive where its positive end is on top.", "in_order": [{"state": "the surface before the step", "is": "a minimum", "lengths_Å": {"Mn112–C113": 2.4, "Mn112–C114": 2.42, "Mn112–C117": 2.33, "Mn112–C118": 2.29, "Mn112–C119": 2.32}, "bonded_neighbours_Å": {"Mn112": "O98 1.93, C118 2.29, C119 2.32, C117 2.33, C113 2.40, C114 2.42", "C113": "H120 1.08, C114 1.42, C119 1.42, Mn112 2.40", "C114": "C113 1.42, C117 1.42, C115 1.50, Mn112 2.42", "C117": "H126 1.08, C118 1.42, C114 1.42, Mn112 2.33", "C118": "H127 1.08, C119 1.42, C117 1.42, Mn112 2.29", "C119": "H128 1.08, C118 1.42, C113 1.42, Mn112 2.32"}, "bader_charges_e": {"Mn112": 1.37, "C113": -0.15, "C114": -0.11, "C117": -0.18, "C118": -0.18, "C119": -0.18}, "moments_muB": {"cell": 5.0, "Mn112": 4.51}, "gap_eV": {"r²SCAN+rVV10": 2.3, "HSE06-D3(BJ)": 3.66}, "band_edges_from_the_vacuum_eV": {"r²SCAN+rVV10": {"highest_filled": -4.6, "lowest_empty": -2.29}, "HSE06-D3(BJ)": {"highest_filled": -5.31, "lowest_empty": -1.65}}, "dipole_e_Å": 0.0}, {"state": "the arriving gas", "is": "a molecule of N₂H₄", "lengths_Å": {"N129–H131": 1.02}, "stiff_vibrations_per_cm": [1304, 1337, 1673, 1687, 3441, 3454, 3547, 3553], "bonded_neighbours_Å": {"N129": "H132 1.01, H131 1.02, N130 1.43", "H131": "N129 1.02"}, "bader_charges_e": {"N129": -0.69, "H131": 0.33}, "homo_lumo_gap_eV": {"r²SCAN+rVV10": 5.77, "HSE06-D3(BJ)": 6.32}}, {"state": "the path's start", "is": "a minimum", "energy_eV": -0.99, "lengths_Å": {"H131–C117": 2.63, "Mn112–N129": 2.28, "N129–H131": 1.02, "Mn112–C113": 2.34, "Mn112–C114": 2.53, "Mn112–C117": 2.64, "Mn112–C118": 2.52, "Mn112–C119": 2.34}, "bonded_neighbours_Å": {"Mn112": "O98 1.97, O104 2.31, N129 2.28, C119 2.34, C113 2.34", "C113": "H120 1.08, C114 1.42, C119 1.43, Mn112 2.34", "C114": "C117 1.41, C113 1.42, C115 1.50", "C117": "H126 1.08, C114 1.41, C118 1.42", "C118": "H127 1.08, C119 1.41, C117 1.42", "C119": "H128 1.08, C118 1.41, C113 1.43, Mn112 2.34", "N129": "H132 1.02, H131 1.02, N130 1.44, Mn112 2.28", "H131": "N129 1.02"}, "bader_charges_e": {"Mn112": 1.41, "C113": -0.21, "C114": -0.11, "C117": -0.13, "C118": -0.14, "C119": -0.17, "N129": -0.76, "H131": 0.39, "sum over the atoms from the gas": 0.1}, "moments_muB": {"cell": 5.0, "Mn112": 4.48}, "gap_eV": {"r²SCAN+rVV10": 2.66, "HSE06-D3(BJ)": 3.75}, "dipole_e_Å": 0.33}, {"state": "the saddle", "is": "a saddle", "energy_eV": 0.02, "lengths_Å": {"H131–C117": 1.26, "Mn112–N129": 2.06, "N129–H131": 1.56, "Mn112–C113": 2.35, "Mn112–C114": 2.74, "Mn112–C117": 3.06, "Mn112–C118": 3.03, "Mn112–C119": 2.56}, "angles_deg": {"N129–H131–C117": 154, "Mn112–C117–H131": 53, "H131–N129–Mn112": 87, "C113–Mn112–N129": 110, "C114–Mn112–N129": 84, "C117–Mn112–N129": 61, "C118–Mn112–N129": 71, "C119–Mn112–N129": 97}, "imaginary_wavenumber_per_cm": 531, "bonded_neighbours_Å": {"Mn112": "O98 1.96, O104 2.23, N129 2.06, C113 2.35", "C113": "H120 1.08, C114 1.39, C119 1.45, Mn112 2.35", "C114": "C113 1.39, C117 1.46, C115 1.49", "C117": "H126 1.09, H131 1.26, C118 1.46, C114 1.46", "C118": "H127 1.08, C119 1.37, C117 1.46", "C119": "H128 1.08, C118 1.37, C113 1.45", "N129": "H132 1.02, N130 1.45, Mn112 2.06", "H131": "C117 1.26"}, "bader_charges_e": {"Mn112": 1.44, "C113": -0.2, "C114": -0.06, "C117": -0.16, "C118": -0.06, "C119": -0.13, "N129": -0.85, "H131": 0.29}, "moments_muB": {"cell": 5.0, "Mn112": 4.51}, "gap_eV": {"r²SCAN+rVV10": 2.7, "HSE06-D3(BJ)": 3.83}, "dipole_e_Å": 0.44}, {"state": "the path's end", "is": "a minimum", "energy_eV": -0.2, "lengths_Å": {"H131–C117": 1.1, "Mn112–N129": 1.97, "N129–H131": 2.51, "Mn112–C113": 2.4, "Mn112–C114": 2.62, "Mn112–C117": 3.17, "Mn112–C118": 3.21, "Mn112–C119": 2.8}, "bonded_neighbours_Å": {"Mn112": "O98 1.96, O104 2.26, N129 1.97, C113 2.40", "C113": "H120 1.08, C114 1.37, C119 1.47, Mn112 2.40", "C114": "C113 1.37, C115 1.49, C117 1.50", "C117": "H131 1.10, H126 1.10, C118 1.49, C114 1.50", "C118": "H127 1.08, C119 1.35, C117 1.49", "C119": "H128 1.08, C118 1.35, C113 1.47", "N129": "H132 1.02, N130 1.46, Mn112 1.97", "H131": "C117 1.10"}, "bader_charges_e": {"Mn112": 1.42, "C113": -0.18, "C114": -0.08, "C117": -0.01, "C118": -0.05, "C119": -0.06, "N129": -0.89, "H131": 0.07}, "moments_muB": {"cell": 5.0, "Mn112": 4.46, "N129": 0.12}, "gap_eV": {"r²SCAN+rVV10": 1.68, "HSE06-D3(BJ)": 2.79}, "dipole_e_Å": 0.77}, {"state": "the surface after the step", "is": "a minimum", "lengths_Å": {"Mn112–N129": 1.92}, "stiff_vibrations_per_cm": [1468, 1653, 3411, 3483, 3501], "bonded_neighbours_Å": {"Mn112": "O98 1.91, O104 2.26, N129 1.92", "N129": "H132 1.01, N130 1.46, Mn112 1.92"}, "bader_charges_e": {"Mn112": 1.4, "N129": -0.9}, "moments_muB": {"cell": 5.0, "Mn112": 4.6, "N129": 0.11}, "gap_eV": {"r²SCAN+rVV10": 2.34, "HSE06-D3(BJ)": 3.52}, "band_edges_from_the_vacuum_eV": {"r²SCAN+rVV10": {"highest_filled": -4.67, "lowest_empty": -2.33}, "HSE06-D3(BJ)": {"highest_filled": -5.39, "lowest_empty": -1.87}}, "dipole_e_Å": 0.28}, {"state": "the leaving gas", "is": "a molecule of C₇H₁₀", "lengths_Å": {"H131–C117": 1.1}, "bonded_neighbours_Å": {"C113": "H120 1.08, C114 1.35, C119 1.46", "C114": "C113 1.35, C115 1.49, C117 1.50", "C117": "H126 1.10, H131 1.10, C118 1.50, C114 1.50", "C118": "H127 1.08, C119 1.35, C117 1.50", "C119": "H128 1.08, C118 1.35, C113 1.46", "H131": "C117 1.10"}, "bader_charges_e": {"C113": -0.05, "C114": -0.04, "C117": 0.01, "C118": -0.05, "C119": -0.04, "H131": 0.02}, "homo_lumo_gap_eV": {"r²SCAN+rVV10": 3.97, "HSE06-D3(BJ)": 4.78}}]}, "structures": {"about": "Positions in Å of the reacting groups and the atoms that hold them, with the vacuum along +z. The slab is periodic in its plane, so two bonded atoms may be printed a cell apart. The minima and saddles are r²SCAN+rVV10's.", "the path's start": "O98 1.51 11.21 13.93; O104 4.80 11.37 14.12; Mn112 2.85 11.56 15.34; C113 2.50 13.49 16.61; C114 1.84 12.54 17.45; C115 0.38 12.48 17.78; C116 -0.54 12.91 16.63; C117 2.85 11.70 17.98; C118 4.10 12.10 17.46; C119 3.89 13.21 16.62; H120 2.04 14.36 16.16; H121 0.12 11.47 18.10; H122 0.18 13.12 18.65; H123 -0.37 12.29 15.74; H124 -0.35 13.95 16.36; H125 -1.59 12.82 16.91; H126 2.67 10.88 18.67; H127 5.06 11.64 17.68; H128 4.66 13.78 16.11; N129 2.84 9.41 16.10; N130 2.60 8.35 15.16; H131 2.13 9.45 16.82; H132 3.72 9.21 16.58; H133 1.92 8.71 14.49; H134 2.19 7.53 15.61", "the saddle": "O98 1.45 11.44 13.77; O104 4.78 11.46 14.16; Mn112 2.80 11.26 15.17; C113 2.04 12.78 16.79; C114 1.33 11.77 17.43; C115 -0.13 11.47 17.33; C116 -0.88 12.31 16.30; C117 2.30 10.96 18.17; C118 3.57 11.66 18.07; C119 3.43 12.70 17.19; H120 1.61 13.57 16.18; H121 -0.26 10.41 17.10; H122 -0.58 11.60 18.32; H123 -0.48 12.14 15.30; H124 -0.80 13.38 16.53; H125 -1.94 12.05 16.29; H126 2.00 10.44 19.08; H127 4.50 11.34 18.53; H128 4.21 13.38 16.86; N129 3.13 9.43 16.05; N130 2.81 8.21 15.34; H131 2.52 10.04 17.35; H132 4.09 9.31 16.38; H133 1.99 8.38 14.77; H134 2.54 7.49 16.01", "the path's end": "O98 1.44 11.46 13.79; O104 4.75 11.43 14.14; Mn112 2.78 11.16 15.20; C113 2.58 13.11 16.58; C114 1.94 12.25 17.43; C115 0.48 11.99 17.58; C116 -0.41 12.65 16.54; C117 2.98 11.63 18.33; C118 4.27 12.20 17.84; C119 4.02 13.07 16.84; H120 2.10 13.79 15.88; H121 0.33 10.90 17.58; H122 0.19 12.31 18.59; H123 -0.18 12.28 15.54; H124 -0.27 13.73 16.54; H125 -1.46 12.44 16.75; H126 2.78 11.93 19.37; H127 5.24 11.95 18.26; H128 4.76 13.64 16.29; N129 3.16 9.42 16.06; N130 2.98 8.17 15.33; H131 2.94 10.54 18.30; H132 4.09 9.35 16.46; H133 2.15 8.28 14.75; H134 2.74 7.44 15.99"}, "run_times": ["search for the lowest product with the learned potential PET-MAD and D3(BJ), 2 runs (134 to 145 atoms): 597 to 734 s each on 16 vCPUs (AMD EPYC).", "first guesses at the step's saddles with the learned potential PET-MAD and D3(BJ), 2 runs (134 to 145 atoms): 472 to 543 s each on 16 vCPUs (AMD EPYC, Intel Xeon).", "relaxations with a learned potential, and not DFT, 3 runs (117 to 134 atoms): 25 to 65 s each on one shared H100.", "checks of the proposed structures with the learned potential PET-MAD and D3(BJ), 3 runs (134 to 145 atoms): 120 to 2,351 s each on 8 vCPUs (AMD EPYC, Intel Xeon).", "r²SCAN+rVV10 relaxation in our DFT code, with the learned potential PET-MAD choosing the steps, 23 runs (112 to 134 atoms): 32 to 1,076 s each on 16 vCPUs (AMD EPYC, Intel Xeon).", "r²SCAN+rVV10 single point in our DFT code, with a search for lower electronic states, 26 runs (112 to 134 atoms): 43 to 456 s each on 16 vCPUs (AMD EPYC, AMD EPYC 9755, Intel Xeon, Intel Xeon 6975P-C).", "r²SCAN+rVV10 relaxation of a molecule in our DFT code, with the learned potential PET-MAD choosing the steps (33 atoms): 905 s on 16 vCPUs (Intel Xeon).", "r²SCAN+rVV10 single point of a molecule in our DFT code, with a search for lower electronic states (33 atoms): 96 s on 16 vCPUs (AMD EPYC 9R45).", "search for the step's paths with the learned potential PET-MAD and D3(BJ) (134 atoms): 8,945 s on 16 vCPUs (Intel Xeon).", "searches for saddles and their ends with a learned potential, and not DFT, 3 runs (134 atoms): 38 to 532 s each on one shared H100.", "turning groups about their bonds, with no energies: 4 s on 4 vCPUs (AMD EPYC).", "r²SCAN+rVV10 relaxation of a molecule in our DFT code, with the learned potential PET-MAD choosing the steps, 3 runs (6 to 17 atoms): 19 to 38 s each on 8 vCPUs (AMD EPYC).", "r²SCAN+rVV10 single point of a molecule in our DFT code, with a search for lower electronic states, 3 runs (6 to 17 atoms): 15 to 176 s each on 8 vCPUs (AMD EPYC, Intel Xeon).", "r²SCAN+rVV10 search for saddles and their ends in our DFT code, with the learned potential PET-MAD choosing the steps (134 atoms): 4,782 s on 16 vCPUs (AMD EPYC).", "rev-vdW-DF2 single point of a molecule in our DFT code, with a search for lower electronic states, 2 runs (6 to 17 atoms): 17 to 40 s each on 8 vCPUs (AMD EPYC).", "RPBE single point of a molecule in our DFT code, with a search for lower electronic states, 2 runs (6 to 17 atoms): 12 to 24 s each on 8 vCPUs (AMD EPYC).", "HSE06-D3(BJ) single point of a molecule in our DFT code, with a search for lower electronic states, 2 runs (6 to 17 atoms): 21 to 54 s each on 8 vCPUs (AMD EPYC).", "ωB97M-V single point of a molecule in our DFT code, with a search for lower electronic states, 2 runs (6 to 17 atoms): 62 to 150 s each on 8 vCPUs (AMD EPYC).", "rev-vdW-DF2 single point in our DFT code, with a search for lower electronic states (128 atoms): 194 s on 16 vCPUs (Intel Xeon).", "RPBE single point in our DFT code, with a search for lower electronic states (128 atoms): 96 s on 16 vCPUs (Intel Xeon).", "HSE06-D3(BJ) single point in our DFT code, with a search for lower electronic states (128 atoms): 17 s on one H100.", "ωB97M-V single point in our DFT code, with a search for lower electronic states (128 atoms): 49 s on one H100.", "rev-vdW-DF2 single points on 4 structures in our DFT code, with a search for lower electronic states (134 atoms): 226 s on 16 vCPUs (AMD EPYC).", "RPBE single points on 4 structures in our DFT code, with a search for lower electronic states (134 atoms): 269 s on 16 vCPUs (Intel Xeon).", "HSE06-D3(BJ) single points on 4 structures in our DFT code, with a search for lower electronic states (134 atoms): 71 s on one H100.", "ωB97M-V single points on 4 structures in our DFT code, with a search for lower electronic states (134 atoms): 195 s on one H100.", "r²SCAN+rVV10 force constants by finite differences in our DFT code, 5 runs (117 to 134 atoms): 930 to 4,216 s each on 16 vCPUs (AMD EPYC, Intel Xeon).", "r²SCAN+rVV10 force constants by finite differences in our DFT code, 2 runs (6 to 17 atoms): 100 to 559 s each on 8 vCPUs (AMD EPYC)."]}